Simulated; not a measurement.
{"formula": "Fe3Co", "space_group": "Cmcm", "property": "magnetic moments under pressure", "method": {"name": "r²SCAN, from cells of slightly less and more volume with the shape and atoms relaxed, at 0 K", "program": "dft", "known_error": "In our tests of r²SCAN on three strongly magnetic metals, the net moment's fall with pressure was within 12% of the measured one in two of them, but three times too small in YFe₂, and in 29 crystals whose d ln m/d ln V was 1 or more, another meta-GGA found no magnetic order in half, and typically differed by a factor of two in the rest."}, "notes": ["The remaining notes are on the crystal's structure and ground state.", "r²SCAN puts the magnetic metals Cr, Fe and Co too low in energy beside many of their compounds, so one that has been made can seem unstable, most of all where that element is among its competing phases.", "r²SCAN can give a metal moments that are too large, or that the real one lacks, and can choose the wrong order."], "values": {"log_moment_slope_with_log_volume": 0.39, "hydrostatic_bulk_modulus_GPa": 202}, "structure": {"cell": {"a": 5.696, "b": 8.019, "c": 4.012}, "sites": [["Fe", "4c", 0, 0.1221, 0.25], ["Fe", "8g", 0.2477, 0.3746, 0.25], ["Co", "4c", 0, 0.6261, 0.25]], "relaxed_in": "r²SCAN", "starting_structure": "a calculated one from the Alexandria database"}, "ground_state": {"method": "r²SCAN", "program": "dft", "energy_above_hull_meV_per_atom": 6, "magnetic_order": "ferromagnetic"}, "notes_on_the_results": {"notes": ["With 2% less and more volume (steps of 0.02 in ln V), and the shape and atoms relaxed, in the same magnetic order, the pressure changes by +4.29 and −3.81 GPa, which is a bulk modulus of 202 GPa. Each 1% of volume changes a by 0.35%, b by 0.32% and c by 0.33%.", "The integral of the spin density's size, which is 2.75 μB per atom, changes by −0.72% when squeezed and by +0.82% when stretched, so d ln m/d ln V is 0.39. The net moment changes by −0.035 and +0.048 μB per formula unit."]}, "run_times": {"this_property": ["r²SCAN relaxation in a fixed cell, 8 runs (8 atoms, 864 k-points, spin-polarised): from 15 s (1 step) to 28 s (4 steps) on 16 vCPUs (AMD EPYC), summing to 2.8 min."]}}